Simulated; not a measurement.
{"material": "Fm-3m PtSn₂(110) on R-3m PtCoO₂(01-12)", "family": "joints between two conductors", "design": {"substrate": "PtCoO2", "film": "PtSn2", "fit": 1}, "method": "One abrupt interface between two stoichiometric slabs in vacuum, at 0 K, with the film strained to the substrate. Indices are on the axes of each space group's standard setting. Each crystal was relaxed beforehand in r²SCAN+rVV10 in VASP. The learned potential PET-MAD ranked its faces and endings, and with D3 chose the arrangement, and but for magnetic metals and some other magnets set the film's thinning and inner displacements and each slab's far face, which DFT holds as they are. r²SCAN+rVV10 in our DFT code (PAW, 480 eV, dipole correction) relaxed up to 6 Å on each side of the interface, and the same atoms of each slab alone, for up to three pairs of endings. The values are those of the pair with the highest work of separation less the cost of its two cuts, which is the potential's less what the bare slabs gain in DFT.", "check_against_measurements": {"summary": "The works were compared with published values for 30 pairs. The 6 pairs of solid elements, whose values rest on estimated surface energies, were 0.27 J/m² off (root mean square), but the 24 of a metal on a carbide, nitride or boride, mostly measured as liquid drops and then raised by 28% (the median by which the solid metals' calculated surface energies exceed their liquids' measured surface tensions), were 1.3 J/m² too high on average, and their differences hardly beat predicting none (1.15 against 1.26 J/m²). The work functions of 41 faces, nearly all of elements, were 0.31 eV off, and 0.11 eV too low on average. Works between other compounds, and the distance, are unchecked. About a fifth of the library was added after this comparison: most of its magnets, ordered alloys and semimetals, every crystal of over 24 atoms, and those with Pr, Nd or a noble gas.", "properties": {"work of separation": {"bar": "missed, with an error in a change of 1.18 J/m², against a bar of 0.45 and 1.44 for predicting no change", "least_change_taken_as_resolved": "1.45 J/m²"}, "contact potential": {"bar": "missed, with an error in a change of 0.41 eV, against a bar of 0.30 and 0.82 for predicting no change", "least_change_taken_as_resolved": "0.45 eV"}}}, "warnings": ["Nothing tests how far the two crystals would react in time, or whether this interface could be grown. Other faces, endings or oxygen contents can give very different values."], "substrate": {"formula": "PtCoO2", "space_group": "R-3m", "lattice_lengths_A": [2.815, 2.815, 17.819], "face": "(01-12)", "cells_in_the_ending": 1, "outer_planes_before_relaxing": "O, PtCo at 0.5 Å, O at 1.1 Å, O at 2.4 Å", "on_the_relaxed_bare_face": "each element's outermost atom lies at a depth of 0.0 Å for O, 0.5 Å for Co and 0.6 Å for Pt", "bare_work_function_eV": 4.97}, "film": {"formula": "PtSn2", "space_group": "Fm-3m", "lattice_lengths_A": [6.455, 6.455, 6.455], "face": "(110)", "cells_in_the_ending": 1, "outer_planes_before_relaxing": "PtSn₂, PtSn₂ at 2.3 Å", "on_the_relaxed_bare_face": "each element's outermost atom lies at a depth of 0.0 Å for Sn and 0.3 Å for Pt", "note": "The lattice lengths are the unstrained crystal's, and the bare levels the strained film's.", "bare_work_function_eV": 4.56}, "fit": "3 cells of PtSn₂(110) on 5 of PtCoO₂(01-12), with [001] along [01-1-1], in 86.7 Å² and 154 atoms; the film is strained by +2.8% and −4.6% in the plane and +0.8% along its normal", "values": {"work_of_separation_J_per_m2": 1.61, "shortest_distance_across_A": 2.14, "contact_potential_eV": -0.41}, "standard_errors": {}, "definitions": {"work_of_separation_J_per_m2": "The energy to part the interface into two relaxed slabs, with the film still strained.", "shortest_distance_across_A": "The shortest distance between an atom of the substrate and one of the film.", "contact_potential_eV": "The film's work function less the substrate's, on the bare faces that join."}, "search": ["the learned potential PET-MAD, with D3's dispersion, relaxed 32 placings, and has a work of separation of 1.70 J/m² for this one", "PtCoO₂ ends, before relaxing and in one cell of its face, in O, PtCo at 0.5 Å, O at 1.1 Å, O at 2.4 Å", "PtSn₂ ends, before relaxing and in one cell of its face, in PtSn₂, PtSn₂ at 2.3 Å"], "other_endings": [], "bonding": "shortest distance across 2.14 Å (Sn–O, the film's atom first); contacts within 1.17 times their covalent radii and 0.7 Å of both atoms' shortest: Sn–O 3.5 per nm² at 2.14–2.27 Å, Sn–Co 4.6 per nm² at 2.52–2.83 Å, Sn–Pt 5.8 per nm² at 2.57–2.97 Å, Pt–Co 3.5 per nm² at 2.75–2.84 Å, Pt–Pt 2.3 per nm² at 3.08 Å", "structure": {"cell_A": [[0.0, 6.158, 0.0], [-14.077, 0.0, 0.0], [0.0, 0.0, 38.4]], "symbols": "O Co Pt O O Co Pt O O Co Pt O O Co Pt O O Co Pt O O Co Pt O O Co Pt O O Co Pt O O Co Pt O O Co Pt O O Co Pt O O Co Pt O O Co Pt O O Co Pt O O Co Pt O O Co Pt O O Co Pt O O Co Pt O O Co Pt O O Co Pt O O Co Pt O O Co Pt O O Co Pt O O Co Pt O O Co Pt O Pt Sn Sn Pt Sn Sn Pt Sn Sn Pt Sn Sn Pt Sn Sn Pt Sn Sn Pt Sn Sn Pt Sn Sn Pt Sn Sn Pt Sn Sn Pt Sn Sn Pt Sn Sn Pt Sn Sn Pt Sn Sn Pt Sn Sn Pt Sn Sn Pt Sn Sn Pt Sn Sn", "substrate_atoms": 100, "positions_from_the_learned_potential_A": [[-9.85, 2.41, 7.31], [-11.26, 3.49, 7.82], [-9.85, 0.53, 7.86], [-9.85, 4.72, 8.27], [-11.26, 3.09, 9.62], [-9.85, 4.24, 10.12], [-11.26, 1.15, 10.17], [-11.26, 5.38, 10.66], [-9.85, 3.73, 11.95], [-11.26, 4.87, 12.47], [-9.85, 1.79, 12.47], [-9.85, 6.02, 12.99], [-11.26, 4.38, 14.29], [-9.85, 5.52, 14.81], [-11.26, 2.44, 14.79], [-11.26, 0.51, 15.29], [-9.88, 5.02, 16.64], [-11.24, 0.06, 17.14], [-9.84, 3.07, 17.19], [-9.85, 1.16, 17.71], [-7.04, 2.41, 7.31], [-8.44, 3.49, 7.82], [-7.04, 0.53, 7.86], [-7.04, 4.72, 8.27], [-8.45, 3.09, 9.62], [-7.04, 4.24, 10.12], [-8.45, 1.15, 10.17], [-8.45, 5.38, 10.66], [-7.04, 3.73, 11.95], [-8.45, 4.87, 12.47], [-7.04, 1.79, 12.47], [-7.04, 6.02, 13.01], [-8.45, 4.37, 14.29], [-7.04, 5.51, 14.84], [-8.46, 2.43, 14.79], [-8.45, 0.5, 15.35], [-7.04, 4.97, 16.67], [-8.49, 6.13, 17.22], [-7.04, 3.01, 17.07], [-7.04, 1.09, 17.69], [-4.22, 2.41, 7.31], [-5.63, 3.49, 7.82], [-4.22, 0.53, 7.86], [-4.22, 4.72, 8.27], [-5.63, 3.09, 9.62], [-4.22, 4.24, 10.12], [-5.63, 1.15, 10.17], [-5.63, 5.38, 10.66], [-4.22, 3.73, 11.95], [-5.63, 4.87, 12.47], [-4.22, 1.79, 12.47], [-4.23, 6.02, 12.99], [-5.63, 4.37, 14.29], [-4.22, 5.52, 14.81], [-5.62, 2.43, 14.79], [-5.63, 0.5, 15.35], [-4.2, 5.02, 16.63], [-5.58, 6.13, 17.21], [-4.24, 3.07, 17.18], [-4.23, 1.16, 17.71], [-1.41, 2.41, 7.31], [-2.81, 3.49, 7.82], [-1.41, 0.53, 7.86], [-1.41, 4.72, 8.27], [-2.81, 3.09, 9.62], [-1.41, 4.24, 10.12], [-2.82, 1.15, 10.17], [-2.81, 5.38, 10.66], [-1.41, 3.73, 11.95], [-2.82, 4.87, 12.47], [-1.41, 1.79, 12.47], [-1.4, 6.02, 12.99], [-2.81, 4.38, 14.29], [-1.4, 5.53, 14.82], [-2.82, 2.44, 14.79], [-2.81, 0.52, 15.29], [-1.41, 5.02, 16.65], [-2.83, 0.06, 17.14], [-1.37, 3.07, 17.13], [-1.39, 1.14, 17.73], [-12.67, 2.41, 7.31], [-14.07, 3.49, 7.82], [-12.67, 0.53, 7.86], [-12.67, 4.72, 8.27], [-14.08, 3.09, 9.62], [-12.67, 4.24, 10.12], [-0.0, 1.15, 10.17], [-14.08, 5.38, 10.66], [-12.67, 3.73, 11.95], [0.0, 4.87, 12.47], [-12.67, 1.79, 12.47], [-12.67, 6.02, 12.99], [-14.08, 4.38, 14.29], [-12.67, 5.53, 14.82], [-0.0, 2.44, 14.79], [-14.08, 0.52, 15.35], [-12.66, 5.02, 16.65], [-14.08, 6.13, 17.25], [-12.7, 3.07, 17.13], [-12.69, 1.14, 17.73], [-2.35, 1.72, 30.86], [-0.0, 3.28, 31.08], [-0.0, 0.15, 31.09], [-14.07, 4.8, 28.64], [-2.34, 0.15, 28.71], [-2.34, 3.28, 28.71], [-2.34, 1.72, 26.4], [-14.07, 3.25, 26.4], [-14.07, 0.19, 26.4], [-14.07, 4.8, 24.1], [-2.34, 0.17, 24.1], [-2.34, 3.27, 24.1], [-2.34, 1.71, 21.75], [-14.07, 3.22, 21.8], [-14.07, 0.16, 21.83], [-0.0, 4.75, 19.57], [-2.24, 0.13, 19.61], [-2.49, 3.32, 19.49], [-7.04, 1.72, 30.86], [-4.7, 3.28, 31.08], [-4.69, 0.15, 31.09], [-4.69, 4.8, 28.64], [-7.04, 0.15, 28.71], [-7.04, 3.28, 28.71], [-7.04, 1.72, 26.4], [-4.69, 3.25, 26.4], [-4.69, 0.19, 26.4], [-4.69, 4.8, 24.1], [-7.04, 0.17, 24.1], [-7.03, 3.27, 24.1], [-7.04, 1.73, 21.79], [-4.69, 3.24, 21.86], [-4.67, 0.19, 21.84], [-4.78, 4.79, 19.62], [-7.04, 0.15, 19.63], [-7.04, 3.33, 19.61], [-11.73, 1.72, 30.86], [-9.39, 3.28, 31.08], [-9.39, 0.15, 31.09], [-9.38, 4.8, 28.64], [-11.73, 0.15, 28.71], [-11.73, 3.28, 28.71], [-11.73, 1.72, 26.4], [-9.38, 3.25, 26.4], [-9.38, 0.19, 26.4], [-9.38, 4.8, 24.1], [-11.73, 0.17, 24.1], [-11.73, 3.27, 24.1], [-11.73, 1.71, 21.75], [-9.38, 3.24, 21.86], [-9.4, 0.19, 21.84], [-9.29, 4.79, 19.62], [-11.84, 0.13, 19.61], [-11.58, 3.31, 19.49]], "relaxed_positions_A": [[-9.85, 2.41, 7.31], [-11.26, 3.49, 7.82], [-9.85, 0.53, 7.86], [-9.85, 4.72, 8.27], [-11.26, 3.09, 9.62], [-9.85, 4.24, 10.12], [-11.26, 1.15, 10.17], [-11.26, 5.38, 10.66], [-9.85, 3.73, 11.95], [-11.26, 4.87, 12.47], [-9.85, 1.79, 12.47], [-9.85, 6.02, 12.99], [-11.26, 4.37, 14.29], [-9.85, 5.52, 14.82], [-11.26, 2.43, 14.79], [-11.26, 0.52, 15.31], [-9.86, 5.02, 16.63], [-11.23, 0.03, 17.18], [-9.84, 3.07, 17.15], [-9.84, 1.17, 17.71], [-7.04, 2.41, 7.31], [-8.44, 3.49, 7.82], [-7.04, 0.53, 7.86], [-7.04, 4.72, 8.27], [-8.45, 3.09, 9.62], [-7.04, 4.24, 10.12], [-8.45, 1.15, 10.17], [-8.45, 5.38, 10.66], [-7.04, 3.73, 11.95], [-8.45, 4.87, 12.47], [-7.04, 1.79, 12.47], [-7.04, 6.02, 13.0], [-8.45, 4.36, 14.29], [-7.04, 5.51, 14.84], [-8.45, 2.42, 14.8], [-8.44, 0.51, 15.35], [-7.04, 4.98, 16.65], [-8.49, 6.14, 17.22], [-7.04, 3.03, 17.09], [-7.04, 1.1, 17.7], [-4.22, 2.41, 7.31], [-5.63, 3.49, 7.82], [-4.22, 0.53, 7.86], [-4.22, 4.72, 8.27], [-5.63, 3.09, 9.62], [-4.22, 4.24, 10.12], [-5.63, 1.15, 10.17], [-5.63, 5.38, 10.66], [-4.22, 3.73, 11.95], [-5.63, 4.87, 12.47], [-4.22, 1.79, 12.47], [-4.22, 6.02, 12.99], [-5.63, 4.36, 14.29], [-4.22, 5.52, 14.82], [-5.63, 2.42, 14.8], [-5.63, 0.51, 15.35], [-4.21, 5.02, 16.63], [-5.59, 6.14, 17.22], [-4.24, 3.07, 17.15], [-4.24, 1.17, 17.71], [-1.41, 2.41, 7.31], [-2.81, 3.49, 7.82], [-1.41, 0.53, 7.86], [-1.41, 4.72, 8.27], [-2.81, 3.09, 9.62], [-1.41, 4.24, 10.12], [-2.82, 1.15, 10.17], [-2.81, 5.38, 10.66], [-1.41, 3.73, 11.95], [-2.82, 4.87, 12.47], [-1.41, 1.79, 12.47], [-1.41, 6.02, 13.0], [-2.81, 4.37, 14.29], [-1.4, 5.52, 14.83], [-2.81, 2.43, 14.79], [-2.81, 0.52, 15.31], [-1.42, 5.02, 16.65], [-2.85, 0.03, 17.18], [-1.39, 3.06, 17.13], [-1.4, 1.14, 17.73], [-12.67, 2.41, 7.31], [-14.07, 3.49, 7.82], [-12.67, 0.53, 7.86], [-12.67, 4.72, 8.27], [-14.08, 3.09, 9.62], [-12.67, 4.24, 10.12], [-0.0, 1.15, 10.17], [-14.08, 5.38, 10.66], [-12.67, 3.73, 11.95], [0.0, 4.87, 12.47], [-12.67, 1.79, 12.47], [-12.67, 6.02, 13.0], [-14.08, 4.37, 14.3], [-12.67, 5.52, 14.83], [0.0, 2.43, 14.8], [-14.08, 0.51, 15.36], [-12.66, 5.02, 16.65], [-14.08, 6.12, 17.26], [-12.69, 3.06, 17.13], [-12.68, 1.14, 17.73], [-2.35, 1.73, 30.92], [-0.01, 3.29, 31.14], [-0.0, 0.16, 31.15], [-14.08, 4.8, 28.7], [-2.35, 0.16, 28.77], [-2.35, 3.29, 28.77], [-2.35, 1.72, 26.46], [-14.08, 3.25, 26.46], [-14.08, 0.19, 26.46], [-14.08, 4.8, 24.16], [-2.35, 0.17, 24.16], [-2.34, 3.27, 24.16], [-2.33, 1.71, 21.83], [-14.08, 3.23, 21.85], [-14.08, 0.18, 21.9], [0.0, 4.8, 19.67], [-2.23, 0.18, 19.62], [-2.46, 3.36, 19.51], [-7.04, 1.73, 30.92], [-4.7, 3.29, 31.14], [-4.7, 0.16, 31.15], [-4.69, 4.8, 28.7], [-7.04, 0.16, 28.77], [-7.04, 3.29, 28.77], [-7.04, 1.72, 26.46], [-4.69, 3.25, 26.46], [-4.69, 0.19, 26.46], [-4.69, 4.8, 24.16], [-7.04, 0.17, 24.16], [-7.04, 3.27, 24.16], [-7.04, 1.75, 21.84], [-4.67, 3.28, 21.86], [-4.67, 0.2, 21.87], [-4.78, 4.84, 19.61], [-7.04, 0.2, 19.64], [-7.04, 3.37, 19.63], [-11.73, 1.73, 30.92], [-9.39, 3.29, 31.14], [-9.39, 0.16, 31.15], [-9.38, 4.8, 28.7], [-11.73, 0.16, 28.77], [-11.73, 3.29, 28.77], [-11.73, 1.72, 26.46], [-9.38, 3.25, 26.46], [-9.38, 0.19, 26.46], [-9.38, 4.8, 24.16], [-11.73, 0.17, 24.16], [-11.73, 3.27, 24.16], [-11.74, 1.71, 21.83], [-9.41, 3.28, 21.86], [-9.41, 0.2, 21.87], [-9.3, 4.84, 19.61], [-11.85, 0.18, 19.62], [-11.62, 3.36, 19.51]], "largest_force_eV_per_A": 0.018}, "run_times": ["structure search with the learned potential PET-MAD and D3 (154 atoms): 259 s on 16 vCPUs (Intel Xeon).", "r²SCAN+rVV10 relaxation of a slab in our DFT code, 3 runs (54 to 154 atoms): 72 to 569 s each on 16 vCPUs (Intel Xeon).", "r²SCAN+rVV10 single point of a slab in our DFT code, 3 runs (54 to 154 atoms): 98 to 381 s each on 16 vCPUs (Intel Xeon)."]}